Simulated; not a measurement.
{"formula": "CsSn", "space_group": "P-43n", "property": "spin–orbit splittings at the band edges", "method": {"name": "r²SCAN with spin–orbit coupling", "program": "dft", "known_error": "In our tests on 11 semiconductors with no atom heavier than tellurium, r²SCAN's split-off energies were typically 5% under the measured ones (in Carrier and Wei, arXiv:cond-mat/0403409), while its gaps are usually too narrow, and its spin splittings have had only one test against measurement (Sakano et al., arXiv:1205.3005)."}, "notes": ["The bands, and so the gap, were made self-consistent with spin–orbit coupling, with no atom moved.", "Coordinates of k are in the reciprocal axes of the conventional cell.", "The remaining notes are on the crystal's structure and ground state.", "The gap in r²SCAN is typically 20 to 30% too narrow, by our tests."], "caution": "The crystal's structure or ground state is in some doubt; see the notes after the results.", "structure": {"cell": {"a": 14.688}, "sites": [["Cs", "8e", 0.1666, 0.1666, 0.1666], ["Cs", "24i", 0.0655, 0.1414, 0.6638], ["Sn", "8e", 0.429, 0.429, 0.429], ["Sn", "24i", 0.0661, 0.4231, 0.6802]], "relaxed_in": "r²SCAN", "starting_structure": "a measured one from the Crystallography Open Database"}, "values": {"r²SCAN_gap_without_the_coupling_eV": 1.47, "r²SCAN_gap_with_the_coupling_eV": 1.45, "valence_top_at": "near k = (0.33, 0.33, 0)", "conduction_bottom_at": "X", "valence_spin_splitting_meV": 7, "valence_spin_splitting_coefficient_α_eV_Å": "under 0.05", "conduction_spin_splitting_meV": 0}, "ground_state": {"method": "r²SCAN", "program": "dft", "energy_above_hull_meV_per_atom": 0, "magnetic_order": "none"}, "notes_on_the_results": {"notes": ["Without the coupling, neither edge is a threefold level that lies clear of the other bands, so no split-off energy is given.", "Spins at the valence edge: the band's two branches lie 6.9 meV apart. The edge lies 0.101 Å⁻¹ from M, where time reversal makes them meet, and 2.8 meV higher than the band there. Near M they have no splitting that is linear in k, or one with a coefficient under 0.05 eV Å. The fit gives about 0.043, which is too small to be resolved here.", "Spins at the conduction edge: the band's two branches lie within 1 meV of each other. At X the level is fourfold, or nearly, so no one linear coefficient describes it.", "The remaining notes are on the crystal's structure and ground state.", "Its volume ends 5% larger than in the measured structure from which it began, which is beyond the usual error."]}, "run_times": {"this_property": ["r²SCAN+SOC single point with band energies (64 atoms, 4 k-points, with a search for the band edges over many further k-points): 21 min on 16 vCPUs (AMD EPYC)."]}}